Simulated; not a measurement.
{"formula": "Li2CaZrSe4", "space_group": "P2/m", "property": "spin–orbit splittings at the band edges", "method": {"name": "r²SCAN with spin–orbit coupling", "program": "dft", "known_error": "In our tests on 11 semiconductors with no atom heavier than tellurium, r²SCAN's split-off energies were typically 5% under the measured ones (in Carrier and Wei, arXiv:cond-mat/0403409), while its gaps are usually too narrow, and its spin splittings have had only one test against measurement (Sakano et al., arXiv:1205.3005)."}, "notes": ["The bands, and so the gap, were made self-consistent with spin–orbit coupling, with no atom moved.", "The crystal has an inversion, which with time reversal keeps every level twofold, so no band's spins are split."], "structure": {"cell": {"a": 6.8, "b": 3.963, "c": 6.961, "beta": 109.07}, "sites": [["Li", "1a", 0, 0, 0], ["Li", "1f", 0, 0.5, 0.5], ["Ca", "1e", 0.5, 0.5, 0], ["Zr", "1g", 0.5, 0, 0.5], ["Se", "2m", 0.2504, 0, 0.7286], ["Se", "2n", 0.2548, 0.5, 0.2689]], "relaxed_in": "r²SCAN", "starting_structure": "a calculated one from the Alexandria database"}, "values": {"r²SCAN_gap_without_the_coupling_eV": 0.91, "r²SCAN_gap_with_the_coupling_eV": 0.79, "valence_top_at": "Γ", "conduction_bottom_at": "Γ", "valence_split_off_energy_eV": 0.41, "valence_spin_splitting_meV": 0, "valence_spin_splitting_coefficient_α_eV_Å": 0, "conduction_spin_splitting_meV": 0, "conduction_spin_splitting_coefficient_α_eV_Å": 0}, "ground_state": {"method": "r²SCAN", "program": "dft", "energy_above_hull_meV_per_atom": 44, "magnetic_order": "none"}, "notes_on_the_results": {"notes": ["Without the coupling, the valence edge at Γ has three levels within 139 meV. With it, the second pair of levels there lies 80 meV lower than the first, and the third 464 meV lower. That fits one threefold level which the crystal field has split, with a split-off energy of 410 meV, though the levels' orbitals weren't examined.", "Without the coupling, the conduction edge isn't a threefold level that lies clear of the other bands, so it gets no split-off energy.", "The remaining notes are on the crystal's structure and ground state.", "At its size, the gap in r²SCAN is typically 20 to 40% too narrow, by our tests, and can be under half the real one."]}, "run_times": {"this_property": ["r²SCAN+SOC single point with band energies (8 atoms, 96 k-points, with a search for the band edges over many further k-points): 6 s on 16 vCPUs (AMD EPYC)."]}}